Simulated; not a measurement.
{"step": "CoCp(CO)2* → CoCp(CO)* + CO*", "abbreviations": {"Cp": "cyclopentadienyl, C5H5"}, "face": "CoSi₂(111)", "about": "Part of a network of reactions for the thermal atomic layer deposition of CoSi2 on itself. The slab was cut from the crystal at rev-vdW-DF2's lattice (a = 5.349 Å), and is 10.7 Å thick, with its lowest 50% of atoms held and Si outermost. In rev-vdW-DF2 it had the lowest surface energy of 18 endings of 9 low-index faces that aren't polar, each in its smallest cell, at chemical potentials midway between those of the film's equilibria with its two neighbouring solids. In rev-vdW-DF2's tests of this slab with Cl, CO and an adatom, a finer k-mesh than the energies' moved an energy of adsorption by up to 0.02 eV (1.6%), a wider cell (where the site was the same) by 0.01 eV (1.2%), and more held layers by 0.09 eV (7.5%), where the percentages are of those energies' mean size.", "method": "Plane-wave PAW DFT in our DFT code. rev-vdW-DF2 made the structures and vibrations, from starts that learned potentials proposed, and r²SCAN+rVV10, optB88-vdW and RPBE are single points on those structures. optB88-vdW is close kin to rev-vdW-DF2, so their agreement shows little, and RPBE has no dispersion, so it binds large fragments too weakly. A star marks what is adsorbed. Each fragment is alone in its cell on a clean face, where a film that grows is crowded and rough. Energies are electronic, with no zero-point energy unless they say so. The slab is Co48Si96, with its lowest 72 atoms held, in a cell of 1.49 nm² by 30 Å, with a dipole correction. Its k-mesh is 2×2 shifted for structures and 3×3 shifted for energies, which are extrapolated from a Gaussian smearing of 0.2 eV. Each energy had a search for lower electronic states. rev-vdW-DF2's also tested for a magnet, and the other methods have spin only where it found one. Wavenumbers are with the slab held still, so by the reduced mass the stretch of a bond to one of its atoms is too low, by up to about half where that atom is much the lighter. Reactants and products are each at their lowest found, and apart, from runs that aren't among those timed here. For a metal complex that any cycle doses, a whole silane, H2, O2, O3 and N2O, that is only among the forms in which it lands from the gas. Free molecules and solids were relaxed in rev-vdW-DF2 too, in cells and meshes of their own, and each method has one cutoff for them and the slab. Atoms count as bonded within 1.22 times the sum of their covalent radii plus 0.1 Å, and hollows of different stacking aren't told apart.", "search": "The learned potential PET-MAD began 18 scans and 40 guesses with the bonds half made, and refined the lowest, which it also tried at 24 other places. Another learned potential climbed from 32 copies of the lowest tops. DFT tried 2 of the lowest paths, and a lower one may exist. Moves between sites and conformers are taken to be faster than the step. One calculator jumped between all these structures, which is the likely cause of any warning on its trajectory's energy.", "known_errors": ["Against 15 barriers of small molecules on Ru, Rh, Ir and NiAl, derived from measurements (three are those of functionals that match molecular beams, one of them RPBE), the mean absolute error was 0.41 eV (46% of the mean size) in rev-vdW-DF2, 0.50 (55%) in r²SCAN+rVV10, 0.35 (39%) in optB88-vdW and 0.16 (18%) in RPBE. On average rev-vdW-DF2 put the 7 from the gas 0.56 eV (77%) too low, the 5 splittings on the surface 0.29 eV (31%) too low and the 3 recombinations 0.28 eV (22%) too high. In rev-vdW-DF2, 29 differences between them of over 0.2 eV (0.87 on average) were 58% off, and 86% had the right sign. So rev-vdW-DF2 missed our pass mark (0.2 eV and 25%, with differences under 50% off and 85% right in sign). RPBE met it. Trends between faces are barely tested. No measured case had a halogen, a precursor or a large ligand, or was on Mo or a silicide.", "In all 26 whole reactions that were checked against tabulated enthalpies (of metal halides, carbonyls and RuO₄), all four methods put the way from the gaseous precursor to the film too far uphill, by a mean 1.6 to 1.9 eV a molecule (47% to 57% of the mean size). Their spread doesn't show this error, and how it's shared among the steps is unknown.", "A random 162 steps were searched again on PET-MAD alone, about three times as hard and from another seed. In rev-vdW-DF2 its top was over 0.1 eV lower (about 14% of a typical barrier) in 24, and that much higher in 11. Only 10 of the lower ones were converged saddles that lead to the products, and those were at most 0.5 eV lower.", "As a test of the program alone, VASP made r²SCAN+rVV10 single points on the same structures for 1099 steps of smaller fragments without spin. Its barriers differed from our DFT code's by a mean 0.004 eV (0.6% of their mean size), and by at most 0.03."], "outcome": "The top is a saddle that was converged on DFT's forces, with a negative curvature along its mode. DFT relaxations from its two sides gave the structures before and after it. Those could stop at 0.05 eV/Å, so either may be a shelf and no true minimum.", "top_above_the_reactants_eV": {"rev-vdW-DF2": 0.85, "r²SCAN+rVV10": 0.96, "optB88-vdW": 0.88, "RPBE": 1.04, "range": "0.19 eV, 20% of their mean size (0.11 eV without RPBE)"}, "top_above_the_free_molecule_eV": {"rev-vdW-DF2": -0.48, "r²SCAN+rVV10": -0.66, "optB88-vdW": -0.44, "RPBE": 1.09, "range": "1.75 eV, 262% of their mean size (0.22 eV without RPBE)", "signs": "differ, but only by RPBE's"}, "reaction_energy_eV": {"rev-vdW-DF2": -0.99, "r²SCAN+rVV10": -1.06, "optB88-vdW": -0.85, "RPBE": -0.9, "range": "0.21 eV, 22% of their mean size (0.21 eV without RPBE)", "signs": "agree"}, "rates": {"about": "By transition-state theory, at kT/h over the highest in free energy of the top and the two sides, with no tunnelling, diffusion or count of equivalent paths. Where two fragments meet, a constant is per site, and is to be multiplied by both coverages. The adsorbate's atoms vibrate harmonically on a rigid slab, with imaginary modes and those under 50 cm⁻¹ raised to that, which understates the entropy of what is loosely bound.", "°C": [200, 300, 400], "forward": {"rev-vdW-DF2_zero_point_change_to_the_top_eV": -0.09, "rev-vdW-DF2_prefactor_over_the_top_at_300_°C_per_s": "2.8e+12", "log10_rate_constant_per_s": {"rev-vdW-DF2": [4.4, 5.8, 6.8], "r²SCAN+rVV10": [3.1, 4.8, 6.0], "optB88-vdW": [3.9, 5.5, 6.6], "RPBE": [2.2, 4.1, 5.4], "range": [2.2, 1.7, 1.4], "range_without_RPBE": [1.3, 1.0, 0.8]}}, "backward": {"rev-vdW-DF2_zero_point_change_to_the_top_eV": -0.03, "rev-vdW-DF2_prefactor_over_the_top_at_300_°C_per_s": "2.9e+12", "log10_rate_constant_per_s": {"rev-vdW-DF2": [-6.8, -3.5, -1.1], "r²SCAN+rVV10": [-8.8, -5.0, -2.4], "optB88-vdW": [-5.8, -2.6, -0.3], "RPBE": [-8.0, -4.4, -1.9], "range": [3.0, 2.4, 2.1], "range_without_RPBE": [3.0, 2.4, 2.1]}}, "from_the_gas": {"about": "Of an ideal gas that is trapped at every collision, and then either leaves or takes this step, on 15 sites a nm².", "collisions_per_site_and_s_at_10_Pa": [6000.0, 5500.0, 5000.0], "log10_chance_per_collision": {"rev-vdW-DF2": [-0.8, -1.5, -2.1], "r²SCAN+rVV10": [0.0, -0.2, -0.7], "optB88-vdW": [-1.1, -1.8, -2.3], "RPBE": [-17.4, -15.3, -13.8], "range": [17.4, 15.1, 13.1], "range_without_RPBE": [1.1, 1.6, 1.6]}}}, "in_rev-vdW-DF2": {"apart": {"CoCp(CO)2*": "Co to 1 Co and 1 Si; C to 1 Co", "CoCp(CO)*": "Co to 3 Co and 4 Si; C to 1 Si; C to 1 Co", "CO*": "C to 1 Co"}, "along_the_path": {"before": {"eV_against_the_top_on_the_structures_mesh": -0.21, "parting_Co1–C12_Å": 1.91, "bonded": "Co to 1 Co and 2 Si; C to 1 Si (×2)"}, "top": {"eV_against_the_top_on_the_structures_mesh": 0.0, "parting_Co1–C12_Å": 2.07, "bonded": "Co to 1 Co and 2 Si; C to 1 Si; C to 1 Co and 1 Si"}, "after": {"eV_against_the_top_on_the_structures_mesh": -1.11, "parting_Co1–C12_Å": 3.71, "bonded": "Co to 1 Co and 2 Si; C to 1 Si; C to 1 Co"}}, "at_the_top": {"bonds_to_the_slab_Å": {"Co1–Si(s)": [2.44, 2.61], "Co1–Co(s)": [2.67], "C4–Si(s)": [1.95], "C12–Si(s)": [2.0], "C12–Co(s)": [2.31]}, "own_bonds_Å": {"Co1–C2": 2.3, "C2–C4": 1.51, "Co1–C6": 2.25, "C4–C6": 1.51, "Co1–C8": 2.07, "C6–C8": 1.41, "Co1–C10": 2.1, "C2–C10": 1.4, "C8–C10": 1.44, "Co1–C12": 2.07, "C12–O13": 1.2, "Co1–C14": 1.75, "C14–O15": 1.16}, "bader_charge_e": -1.1, "bader_charges_e": {"Co1": 0.44, "C2": -0.1, "C4": -0.53, "C6": -0.11, "C8": -0.09, "C10": -0.08, "C12": 0.36, "O13": -1.07, "C14": 0.9, "O15": -1.12}, "work_function_eV": {"clean": 5.15, "with_it": 4.67}, "d_band_centre_of_the_bonded_atoms_when_clean_eV": -1.25, "largest_move_of_a_slab_atom_Å": 0.18, "wavenumbers_cm-1": "94i 64 72 99 102 124 137 147 175 188 215 237 257 309 382 408 436 486 518 569 592 758 767 800 812 886 916 933 957 1025 1039 1050 1084 1162 1243 1360 1365 1416 1677 1968 2828 3097 3106 3125 3139", "structure_Å": "Co1 0.00 0.00 1.75; C2 1.86 1.17 2.44; H3 2.88 0.89 2.21; C4 1.20 2.43 1.94; H5 1.61 3.35 2.41; C6 -0.22 2.15 2.39; H7 -1.07 2.79 2.14; C8 -0.23 1.19 3.42; H9 -1.06 0.96 4.08; C10 1.08 0.59 3.45; H11 1.41 -0.19 4.14; C12 -2.01 -0.46 1.51; O13 -2.75 -0.62 2.43; C14 0.07 -1.63 2.39; O15 0.10 -2.64 2.96; Co(s) 0.33 0.74 -0.80; Si(s) -1.74 0.81 -0.01; Si(s) 1.35 -1.10 0.04; Si(s) 1.41 2.64 0.01; Co(s) -2.89 -1.13 -0.52"}}, "notes": ["Whatever has over nine atoms other than H is in a wider cell than the rest. Each energy is taken against its own cell's clean slab."], "run_times": ["a search for a fragment's poses with the learned potential PET-MAD (159 atoms): 2,742 s on 16 vCPUs (AMD EPYC).", "a search for a step's saddles with the learned potential PET-MAD (159 atoms): 5,248 s on 16 vCPUs (AMD EPYC).", "rev-vdW-DF2 search for a saddle and its ends in our DFT code, with the learned potential PET-MAD choosing the steps, 2 runs (159 atoms): 781 to 2,084 s each on 16 vCPUs (AMD EPYC).", "rev-vdW-DF2 relaxation of a slab in our DFT code (144 atoms): 66 s on 16 vCPUs (AMD EPYC).", "rev-vdW-DF2 single point on a slab in our DFT code, with a search for lower electronic states, 3 runs (144 to 159 atoms): 41 to 1,020 s each on 16 vCPUs (AMD EPYC).", "r²SCAN+rVV10 single point on a slab in our DFT code, with a search for lower electronic states, 2 runs (144 to 159 atoms): 256 to 517 s each on 16 vCPUs (AMD EPYC).", "optB88-vdW single point on a slab in our DFT code, with a search for lower electronic states, 2 runs (144 to 159 atoms): 76 to 145 s each on 16 vCPUs (AMD EPYC, Intel Xeon).", "RPBE single point on a slab in our DFT code, with a search for lower electronic states, 2 runs (144 to 159 atoms): 65 to 96 s each on 16 vCPUs (AMD EPYC).", "searches for saddles and their ends with a learned potential, and not DFT (159 atoms): 38 s on one shared H100.", "rev-vdW-DF2 force constants of an adsorbate by finite differences in our DFT code, 3 runs (159 atoms): 1,088 to 1,361 s each on 16 vCPUs (AMD EPYC)."]}